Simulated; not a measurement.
{"step": "CHOH* → COH* + H*", "face": "NiSi₂(111)", "about": "Part of a network of reactions for the thermal atomic layer deposition of NiSi2 on itself. The slab was cut from the crystal at rev-vdW-DF2's lattice (a = 5.437 Å), and is 10.9 Å thick, with its lowest 50% of atoms held and Si outermost. In rev-vdW-DF2 it had the lowest surface energy of 18 endings of 9 low-index faces that aren't polar, each in its smallest cell, at chemical potentials midway between those of the film's equilibria with its two neighbouring solids. In rev-vdW-DF2's tests of this slab with Cl, CO and an adatom, a finer k-mesh than the energies' moved an energy of adsorption by up to 0.02 eV (2.5%), a wider cell (where the site was the same) by 0.009 eV (1.1%), and more held layers by 0.01 eV (1.2%), where the percentages are of those energies' mean size.", "method": "Plane-wave PAW DFT in our DFT code. rev-vdW-DF2 made the structures and vibrations, from starts that learned potentials proposed, and r²SCAN+rVV10, optB88-vdW and RPBE are single points on those structures. optB88-vdW is close kin to rev-vdW-DF2, so their agreement shows little, and RPBE has no dispersion, so it binds large fragments too weakly. A star marks what is adsorbed. Each fragment is alone in its cell on a clean face, where a film that grows is crowded and rough. Energies are electronic, with no zero-point energy unless they say so. The slab is Ni36Si72, with its lowest 54 atoms held, in a cell of 1.15 nm² by 27.5 Å, with a dipole correction. Its k-mesh is 2×2 shifted for structures and 3×3 shifted for energies, which are extrapolated from a Gaussian smearing of 0.2 eV. Each energy had a search for lower electronic states. rev-vdW-DF2's also tested for a magnet, and the other methods have spin only where it found one. Wavenumbers are with the slab held still, so by the reduced mass the stretch of a bond to one of its atoms is too low, by up to about half where that atom is much the lighter. Reactants and products are each at their lowest found, and apart, from runs that aren't among those timed here. Atoms count as bonded within 1.22 times the sum of their covalent radii plus 0.1 Å, and hollows of different stacking aren't told apart.", "search": "The learned potential PET-MAD began 18 scans and 40 guesses with the bonds half made, and refined the lowest, which it also tried at 24 other places. Another learned potential climbed from 32 copies of the lowest tops. DFT tried 2 of the lowest paths, and a lower one may exist. Moves between sites and conformers are taken to be faster than the step. One calculator jumped between all these structures, which is the likely cause of any warning on its trajectory's energy.", "known_errors": ["Against 15 barriers of small molecules on Ru, Rh, Ir and NiAl, derived from measurements (three are those of functionals that match molecular beams, one of them RPBE), the mean absolute error was 0.41 eV (46% of the mean size) in rev-vdW-DF2, 0.50 (55%) in r²SCAN+rVV10, 0.35 (39%) in optB88-vdW and 0.16 (18%) in RPBE. On average rev-vdW-DF2 put the 7 from the gas 0.56 eV (77%) too low, the 5 splittings on the surface 0.29 eV (31%) too low and the 3 recombinations 0.28 eV (22%) too high. In rev-vdW-DF2, 29 differences between them of over 0.2 eV (0.87 on average) were 58% off, and 86% had the right sign. So rev-vdW-DF2 missed our pass mark (0.2 eV and 25%, with differences under 50% off and 85% right in sign). RPBE met it. Trends between faces are barely tested. No measured case had a halogen, a precursor or a large ligand, or was on Mo or a silicide.", "A random 162 steps were searched again on PET-MAD alone, about three times as hard and from another seed. In rev-vdW-DF2 its top was over 0.1 eV lower (about 14% of a typical barrier) in 24, and that much higher in 11. Only 10 of the lower ones were converged saddles that lead to the products, and those were at most 0.5 eV lower.", "As a test of the program alone, VASP made r²SCAN+rVV10 single points on the same structures for 1099 steps of smaller fragments without spin. Its barriers differed from our DFT code's by a mean 0.004 eV (0.6% of their mean size), and by at most 0.03."], "outcome": "The top is a saddle that was converged on DFT's forces, with a negative curvature along its mode. DFT relaxations from its two sides gave the structures before and after it. Those could stop at 0.05 eV/Å, so either may be a shelf and no true minimum.", "top_above_the_reactants_eV": {"rev-vdW-DF2": 1.43, "r²SCAN+rVV10": 1.54, "optB88-vdW": 1.45, "RPBE": 1.49, "range": "0.11 eV, 7% of their mean size (0.11 eV without RPBE)"}, "reaction_energy_eV": {"rev-vdW-DF2": 0.65, "r²SCAN+rVV10": 0.72, "optB88-vdW": 0.59, "RPBE": 0.61, "range": "0.13 eV, 20% of their mean size (0.13 eV without RPBE)", "signs": "agree"}, "rates": {"about": "By transition-state theory, at kT/h over the highest in free energy of the top and the two sides, with no tunnelling, diffusion or count of equivalent paths. Where two fragments meet, a constant is per site, and is to be multiplied by both coverages. The adsorbate's atoms vibrate harmonically on a rigid slab, with imaginary modes and those under 50 cm⁻¹ raised to that, which understates the entropy of what is loosely bound.", "°C": [200, 300, 400], "forward": {"rev-vdW-DF2_zero_point_change_to_the_top_eV": -0.17, "rev-vdW-DF2_prefactor_over_the_top_at_300_°C_per_s": "3.8e+12", "log10_rate_constant_per_s": {"rev-vdW-DF2": [-0.9, 1.5, 3.2], "r²SCAN+rVV10": [-2.1, 0.5, 2.4], "optB88-vdW": [-1.1, 1.4, 3.1], "RPBE": [-1.5, 1.0, 2.8], "range": [1.2, 1.0, 0.8], "range_without_RPBE": [1.2, 1.0, 0.8]}}, "backward": {"rev-vdW-DF2_zero_point_change_to_the_top_eV": -0.06, "rev-vdW-DF2_prefactor_over_the_top_at_300_°C_per_s": "7.0e+12", "log10_rate_constant_per_s": {"rev-vdW-DF2": [5.1, 6.4, 7.4], "r²SCAN+rVV10": [4.7, 6.1, 7.1], "optB88-vdW": [4.3, 5.8, 6.9], "RPBE": [4.1, 5.6, 6.7], "range": [1.0, 0.8, 0.7], "range_without_RPBE": [0.8, 0.6, 0.5]}}}, "in_rev-vdW-DF2": {"apart": {"CHOH*": "C to 1 Si", "COH*": "C to 1 Ni and 2 Si", "H*": "H to 1 Si"}, "along_the_path": {"before": {"eV_against_the_top_on_the_structures_mesh": -1.47, "parting_C1–H2_Å": 1.1, "bonded": "C to 1 Si"}, "top": {"eV_against_the_top_on_the_structures_mesh": 0.0, "parting_C1–H2_Å": 1.76, "bonded": "C to 1 Ni and 1 Si; H to 1 Si"}, "after": {"eV_against_the_top_on_the_structures_mesh": -0.53, "parting_C1–H2_Å": 2.93, "bonded": "C to 1 Ni and 1 Si; H to 1 Si"}}, "at_the_top": {"bonds_to_the_slab_Å": {"C1–Si(s)": [1.88], "C1–Ni(s)": [1.98], "H2–Si(s)": [1.6]}, "own_bonds_Å": {"C1–O3": 1.33, "O3–H4": 0.99}, "bader_charge_e": -1.17, "bader_charges_e": {"C1": -0.2, "H2": -0.43, "O3": -1.08, "H4": 0.54}, "work_function_eV": {"clean": 4.74, "with_it": 4.72}, "d_band_centre_of_the_bonded_atoms_when_clean_eV": -2.67, "largest_move_of_a_slab_atom_Å": 0.17, "wavenumbers_cm-1": "858i 122 179 310 403 467 490 707 1157 1244 1616 3269", "structure_Å": "C1 0.00 0.00 1.11; H2 -0.06 1.74 1.42; O3 0.53 -0.45 2.25; H4 1.52 -0.43 2.21; Ni(s) 0.70 0.18 -0.73; Si(s) -1.38 -0.80 0.12; Si(s) 0.53 2.40 0.10"}}, "run_times": ["a search for a fragment's poses with the learned potential PET-MAD (112 atoms): 293 s on 16 vCPUs (AMD EPYC).", "a search for a step's saddles with the learned potential PET-MAD (112 atoms): 1,508 s on 16 vCPUs (AMD EPYC).", "rev-vdW-DF2 search for a saddle and its ends in our DFT code, with the learned potential PET-MAD choosing the steps (112 atoms): 1,137 s on 16 vCPUs (AMD EPYC).", "rev-vdW-DF2 relaxation of a slab in our DFT code (108 atoms): 33 s on 16 vCPUs (AMD EPYC).", "rev-vdW-DF2 single point on a slab in our DFT code, with a search for lower electronic states, 3 runs (108 to 112 atoms): 26 to 471 s each on 16 vCPUs (AMD EPYC).", "r²SCAN+rVV10 single point on a slab in our DFT code, with a search for lower electronic states, 2 runs (108 to 112 atoms): 128 to 263 s each on 16 vCPUs (AMD EPYC).", "optB88-vdW single point on a slab in our DFT code, with a search for lower electronic states, 2 runs (108 to 112 atoms): 47 s each on 16 vCPUs (AMD EPYC).", "RPBE single point on a slab in our DFT code, with a search for lower electronic states, 2 runs (108 to 112 atoms): 45 to 51 s each on 16 vCPUs (AMD EPYC).", "searches for saddles and their ends with a learned potential, and not DFT (112 atoms): 26 s on one shared H100.", "rev-vdW-DF2 force constants of an adsorbate by finite differences in our DFT code (112 atoms): 542 s on 16 vCPUs (AMD EPYC)."]}